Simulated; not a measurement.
{"formula": "ErPdTl", "space_group": "P-62m", "property": "electric field gradients and quadrupole couplings", "method": {"name": "r²SCAN", "program": "our DFT code", "known_error": "In our tests on 74 crystals, 83 quadrupole couplings of various elements lay typically 10% from the measured ones, and within 25% four times in five, though small ones can be far off."}, "notes": ["The gradients are for atoms at rest. Vzz is the tensor's principal value of largest size. A coupling is the size of eQVzz/h, for the isotope's tabulated quadrupole moment Q (Stone, IAEA, INDC(NDS)-0833, 2021). A site's number counts its element's sites in the structure's order.", "Spin–orbit coupling is left out, which can move the gradients at and beside Tl. In our tests it moved some heavy elements' by next to nothing, and Bi's in Bi₂Se₃ by over half.", "We haven't compared a gradient at Tl with measurement, so the known error doesn't cover it.", "In our tests on five metals of lanthanides with 4f in the core, each relaxed in both codes, our DFT code's and VASP's gradients at atoms other than the lanthanide and Pt differed by up to a quarter, and small ones and their asymmetries by more.", "Any hyperfine field from the 4f moments of Er is left out.", "The remaining notes are on the crystal's structure and ground state.", "Er is calculated as trivalent, with its 4f electrons held in the core, so their moment and levels are left out. Its PAW file is pslibrary's, regenerated with an added f projector that was set by agreement with VASP.", "The ground state's values with spin–orbit coupling are our DFT code's without it, plus the changes that VASP finds in r²SCAN, since our DFT code can't add it with our PAW files that hold 4f electrons in the core."], "caution": "Some of these results are doubtful; see the notes after them.", "structure": {"cell": {"a": 7.827, "c": 3.647}, "sites": [["Er", "3f", 0.3995, 0, 0], ["Pd", "1a", 0, 0, 0], ["Pd", "2d", "1/3", "2/3", 0.5], ["Tl", "3g", 0.7278, 0, 0.5]], "relaxed_in": "r²SCAN", "starting_structure": "a measured one from the Crystallography Open Database"}, "values": {"sites": {"Er": {"Vzz_1e21_V_per_m2": null}, "Pd1": {"Vzz_1e21_V_per_m2": 3.72, "asymmetry": 0.0, "Vzz_axis": "along c", "isotope": "105Pd", "quadrupole_coupling_size_MHz": 59.3, "highest_NQR_line_MHz": 17.8}, "Pd2": {"Vzz_1e21_V_per_m2": 14.3, "asymmetry": 0.0, "Vzz_axis": "along c", "isotope": "105Pd", "quadrupole_coupling_size_MHz": 228, "highest_NQR_line_MHz": 68.3}, "Tl": {"Vzz_1e21_V_per_m2": -20.5, "asymmetry": 0.58}}}, "ground_state": {"method": "r²SCAN", "program": "our DFT code", "energy_above_hull_meV_per_atom": 0, "magnetic_order_without_4f_moments": "none"}, "notes_on_the_results": {"notes": ["In 10²¹ V/m², Vzz comes out as +5.29 (asymmetry 0.22) at Er. That isn't given as a value, since the 4f electrons are frozen as a round shell, which leaves out their own gradient.", "By Löwdin's projections, Pd1's d orbitals hold 9.33 electrons, and dxy + dx²−y² − (dxz + dyz)/2 − dz² is +0.02, with z along the axis of Vzz; Pd2's d orbitals hold 9.30 electrons, and dxy + dx²−y² − (dxz + dyz)/2 − dz² is −0.02, with z along the axis of Vzz. These counts move charge from anions to cations, so they compare only between sites with like neighbours, and to about 0.03 electron. A positive imbalance makes Vzz more positive, but uneven p orbitals, which aren't counted, often outweigh it.", "The gradient at Pd1 and Pd2 is what is left of large parts that cancel. In our repeats of gradients over 0.3 × 10²¹ V/m² that passed our other checks, our DFT code's and VASP's sizes differed by over a quarter at 3 of 36 sites of Pd and 12 of 55 of Pt.", "At Tl, a coarser mesh of k-points may change the gradient by up to a quarter, or by 0.04 × 10²¹ V/m² where it is small.", "The remaining notes are on the crystal's structure and ground state.", "Learned potentials relaxed some other structures of this formula and put them higher, and DFT didn't calculate them, so one may still be lower."]}, "run_times": {"this_property": ["Our DFT code, r²SCAN single point with electric field gradients (9 atoms, 2,662 k-points): 26 s on 16 vCPUs (AMD EPYC).", "Our DFT code, r²SCAN single point with electric field gradients (9 atoms, 1,088 k-points): 73 s on 4 vCPUs (AMD EPYC).", "Our DFT code, r²SCAN single point (9 atoms, 686 k-points): 70 s on 4 vCPUs (AMD EPYC).", "Together these used 16 vCPU-minutes."]}}